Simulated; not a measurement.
{"formula": "Ta5MnFe4", "space_group": "P4/mmm", "property": "orbital make-up of the electronic states", "method": {"name": "r²SCAN, with Löwdin's projections of the states", "program": "our DFT code", "known_error": "In our tests on 61 crystals, our DFT code and VASP agreed within 0.05 eV on a centre and 1 point on a share nine times in ten, but another choice of orbitals often changes a share by 10 to 60% of itself, and typically moves a centre by 0.1 eV, or by 0.3 for an early metal's d and 0.7 for a metal's p."}, "notes": ["Our DFT code projects the states on free atoms' orbitals, made orthogonal by Löwdin's method, and our own script averages over energy, so counts and shares are approximate.", "A shell's centre is the mean energy of the middle 80% of its filled states, over all its element's atoms, and its marks are the means around their 10% and 90% points. Its count includes its share of the bonds, so a formally empty shell has one too.", "Energies are from the Fermi level, and states are counted down to −12 eV, or −17 for Ta 5d. A shell may have gaps between its marks, so its centre is a mean and needn't be a level. Weight in a distant band can pull a mark far out, and the centre too.", "Densities of states are of both spins, and are converged to about 5%, except beside narrow peaks and in dips. Those at the Fermi level are averaged over about 0.1 eV, so beside a steep edge they take in its tail.", "The rest of the states lies in shells that aren't named, such as most elements' outer s, or in no orbital, as between the atoms. Most metals' empty p shells aren't projected on, so their neighbours' counts and shares take in part of that weight.", "These states are calculated without spin–orbit coupling, which would split Ta 5d.", "The remaining notes are on the crystal's structure and ground state.", "r²SCAN puts the magnetic metals Cr, Fe and Co too low in energy beside many of their compounds, so one that has been made can seem unstable, most of all where that element is among its competing phases.", "r²SCAN can give a metal moments that are too large, or that the real one lacks, and can choose the wrong order."], "values": {"filled_shells": {"Ta 5d": {"electrons_per_atom": 4.0, "centre_eV": -2.85, "lower_mark_eV": -4.8, "upper_mark_eV": -0.9}, "Mn 3d": {"electrons_per_atom": 6.0, "centre_eV": -1.99, "lower_mark_eV": -3.8, "upper_mark_eV": -0.9}, "Fe 3d": {"electrons_per_atom": 6.8, "centre_eV": -2.19, "lower_mark_eV": -4.0, "upper_mark_eV": -0.8}}, "states_at_the_fermi_level_per_eV_per_atom": 0.57, "mean_states_per_eV_per_atom_in_ranges_from_the_fermi_level": {"−1.5 to 0 eV": 1.0, "−0.3 to 0 eV": 0.53, "0 to 0.3 eV": 0.61, "0 to 1.5 eV": 0.8}, "shares_at_the_fermi_level_percent": {"Ta 5d": 47, "Fe 3d": 33, "Mn 3d": 6, "the rest": 15}, "states_at_the_fermi_level_per_eV_per_atom_of_its_element": {"Ta 5d": 0.54, "Mn 3d": 0.32, "Fe 3d": 0.47}}, "structure": {"cell": {"a": 3.056, "c": 15.31}, "sites": [["Ta", "1a", 0, 0, 0], ["Ta", "2g", 0, 0, 0.2005], ["Ta", "2g", 0, 0, 0.4009], ["Mn", "1d", 0.5, 0.5, 0.5], ["Fe", "2h", 0.5, 0.5, 0.1004], ["Fe", "2h", 0.5, 0.5, 0.3016]], "relaxed_in": "r²SCAN", "starting_structure": "a calculated one from the Alexandria database"}, "ground_state": {"method": "r²SCAN", "program": "our DFT code", "energy_above_hull_meV_per_atom": 38, "magnetic_order": "ferromagnetic"}, "notes_on_the_results": {"notes": ["Within 1.5 eV of the Fermi level the density of states, per eV and atom and averaged over about 0.1 eV, is highest (1.50) at −1.30 eV. Within 1.5 eV of the Fermi level it is lowest (0.52) at −0.15 eV."]}, "run_times": {"this_property": ["Our DFT code, r²SCAN single point with density of states (10 atoms, 432 k-points, 2,205-point k-mesh for the density of states, spin-polarised): 43 s on 16 vCPUs (AMD EPYC)."]}}